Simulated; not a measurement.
{"formula": "Li8Bi2PdO10", "space_group": "C2/m", "property": "lattice thermal conductivity", "of": {"temperature_K": 300}, "method": {"name": "the phonons' Boltzmann equation with three-phonon, four-phonon and isotope scattering, and wave-like tunnelling between branches, on forces from r²SCAN", "program": "The DFT code, phono3py 4.13 and FourPhonon 1.3, with our own scripts for the force constants", "known_error": "In our tests near 300 K, some in PBEsol, crystals that were too anharmonic for this method or had imaginary modes came out at 0.3 to 4 times the measured value."}, "notes": ["Wavevectors q are in the reciprocal axes of the conventional cell.", "The vibrations are calculated without spin–orbit coupling, which can shift them with such heavy atoms.", "The remaining notes are on the crystal's structure and ground state.", "In our tests on compounds of Rh, Ir, Pd, Pt or Au with oxygen or a halogen, the gap in r²SCAN was typically 30 to 50% narrower than HSE06's, which may itself be too wide."], "caution": "Some of these results are doubtful; see the notes after them.", "structure": {"cell": {"a": 9.665, "b": 4.212, "c": 11.031, "beta": 105.58}, "sites": [["Li", "4i", 0.0831, 0, 0.613], ["Li", "4i", 0.2484, 0, 0.907], ["Li", "4i", 0.3798, 0, 0.5391], ["Li", "4i", 0.4513, 0, 0.1972], ["Bi", "4i", 0.1834, 0, 0.2804], ["Pd", "2a", 0, 0, 0], ["O", "4i", 0.0362, 0, 0.8299], ["O", "4i", 0.1293, 0, 0.4463], ["O", "4i", 0.2121, 0, 0.0917], ["O", "4i", 0.326, 0, 0.7389], ["O", "4i", 0.4002, 0, 0.3592]], "relaxed_in": "r²SCAN", "starting_structure": "a measured one from the Crystallography Open Database"}, "values": {"conductivity_W_per_m_K": null}, "ground_state": {"method": "r²SCAN", "program": "dft", "energy_above_hull_meV_per_atom": 0, "magnetic_order": "none"}, "notes_on_the_results": {"notes": ["The conductivity isn't settled, since at 300 K the calculated widths of its phonons are on average 9.8% of their frequencies, and we trust this perturbation theory only up to 8%. Without four-phonon scattering, whose calculated rates are unsure once they are so high, the mean width would be 6.4%. The fitted force constants give no imaginary phonon.", "The solution itself came to 2.44 W/(m K), as a mean over directions. That and the figures below may be far off, and count as no values. In our tests, crystals that were too anharmonic mostly came out at 0.4 to 0.9 times their measured conductivities, but CuI at 4 times. The force constants were fitted to the forces in 70 randomly displaced supercells, with Born charges found by perturbation theory with r²SCAN.", "By direction, the solution came to 2.47 W/(m K) along a, 2.74 along b and 2.08 along c.", "The heat capacity is 3.17 MJ/(m³ K). In displacements as large as classical thermal motion's, the cubic forces are 17% of the harmonic ones. The strongest bonds set that figure, which says little of a loosely held atom. Over all the modes, most of which carry little heat, the phonons' widths are on average 9.8% of their frequencies, and would be 6.4% without four-phonon scattering. Four-phonon collisions make 17% of the scattering of those that carry the heat.", "Half of the heat is carried by phonons below 43 cm⁻¹, and nine tenths below 107, in a spectrum that reaches 707. Half is carried by free paths of over 35 nm, in modes that hold 0.21% of the heat capacity. Half is carried by phonons that are faster than 2.9 km/s, and half by those that live longer than 13 ps. These medians follow whichever modes still carry the heat, so more scattering can raise them.", "By frequency, in steps of 50 cm⁻¹ from zero, the shares of the heat are 58, 31, 4, 1, 1 and 1%, with 5% above 300. By branch, counted from the lowest at each wavevector, the first 6 carry 21, 47, 12, 5, 4 and 1%, and the other 57 together 9%.", "These are the 8 modes with the largest shares of the heat on this mesh of 330 wavevectors, each with its number of equivalent wavevectors, its frequency, speed and lifetime, and their joint share: branch 2 at q = (1/5, 0, 0), ×2, 25 cm⁻¹, 3.4 km/s, 94 ps, 10.2%; branch 2 at q = (0, 1/11, 0), ×2, 25 cm⁻¹, 3.4 km/s, 65 ps, 7.2%; branch 2 at q = (0, 0, 1/3), ×2, 32 cm⁻¹, 2.8 km/s, 48 ps, 5.7%; branch 1 at q = (0, 1/11, 0), ×2, 23 cm⁻¹, 3.2 km/s, 57 ps, 5.6%; branch 2 at q = (1/5, 0, −1/3), ×2, 35 cm⁻¹, 3.3 km/s, 25 ps, 3.7%; branch 1 at q = (1/5, 0, −1/3), ×2, 35 cm⁻¹, 3.1 km/s, 25 ps, 3.3%; branch 2 at q = (1/5, 1/11, −1/3), ×4, 42 cm⁻¹, 3.3 km/s, 13 ps, 3.0%; branch 3 at q = (1/5, 1/11, 0), ×4, 55 cm⁻¹, 5.1 km/s, 6.0 ps, 2.8%. The modes nearest Γ also stand for the longer waves that the mesh misses, so their shares, and those of the lowest frequencies, depend on the mesh. The four-phonon rates are sampled at random, so the lifetime and share of a mode that is scattered mostly that way can be far off.", "It would be 20% higher without four-phonon scattering, the same with one isotope of each element, and the same by relaxation times, which treat every collision as resisting the flow. Tunnelling between modes gives 25% of it, or 0.60 W/(m K), which is left out of the shares of the heat above. Our own correction for the longest sound waves, which phono3py's mesh samples poorly, gives 16% of the conductivity. In grains of 100 nm, whose walls scatter every phonon, it is 1.76 W/(m K), or 72% as much. That includes 0.61 W/(m K) of tunnelling, which was calculated again with the walls' scattering added to the modes' widths. Of the heat in those grains, tunnelling aside, half is carried below 55 cm⁻¹ and nine tenths below 210, and the lowest three branches carry 70%. With tunnelling, the conductivity within such a grain is 1.70 W/(m K) along a, 2.05 along b and 1.53 along c. Tunnelling isn't calculated again for the mean values without four-phonon scattering and with one isotope of each element, but is held at 0.60 W/(m K).", "By the fitted force constants, the lowest optical mode at Γ is 73 cm⁻¹, moving the atoms mostly along b, with 84% of its kinetic energy on Bi and 13% on O; and the lowest mode of the waves that double the cell, at q = (0, 0, 1/2), is 42 cm⁻¹, moving the atoms mostly along a, with 71% of its kinetic energy on Bi and 19% on O. A mode can be low because its atoms are heavy, so these shares needn't show which atom is held most loosely.", "At 300 K its phonons are strongly damped. Heat then also shifts their frequencies, which is left out, and can change the value by a third or more.", "A separate calculation of its harmonic spectrum, by frozen waves, found no imaginary mode at its own wavevectors."]}, "run_times": {"this_property": ["Drawing of randomly displaced supercells: 2 s on 4 vCPUs (AMD EPYC).", "r²SCAN single point, 74 runs: from 7 s (63 atoms, 2×2×2 k-mesh) to 58 s (105 atoms, 30 k-points) on 16 vCPUs, summing to 21 min.", "r²SCAN DFPT permittivity and Born charges with their ground state (21 atoms, 100 k-points, further k-points of its own for the field's response): 41 s on 16 vCPUs (AMD EPYC).", "phono3py and FourPhonon, phonon Boltzmann transport with three-phonon scattering and randomly sampled four-phonon processes, after a fit of force constants to given forces (21 atoms, 330 three-phonon q-points): 5.8 min on 16 vCPUs (AMD EPYC).", "Together these used 7.4 vCPU-hours."]}}